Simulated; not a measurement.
{"material": "amorphous Nb₀.₉Y₀.₁O₂.₄ on InAs", "family": "amorphous insulators on silicon, germanium and other cubic channels", "design": {"channel": "InAs", "host": "Nb", "guest": "Y", "share": 0.1, "nitrogen": 0}, "what": "one periodic stack of amorphous Nb₀.₉Y₀.₁O₂.₄ and InAs(001), with two interfaces", "formula": "In48Nb38Y4As40O113", "method": "A stack is periodic, with two abrupt interfaces on InAs(001), and has no native oxide, interlayer, hydrogen or fixed charge. Both of the channel's faces end in In. The insulator has just enough extra anions to take the electrons of the faces' cut bonds. The insulator was melted and quenched between the faces by the learned potential PET-MAD, with every mass set to 25 u, under restraints that keep the channel whole, its back bonds free of anions, the anions apart and the film unpolarised. Then r²SCAN relaxed it for up to about eight steps at one k-point, with the channel's inner planes held, and lined up the two sides by the potentials at their atoms. The insulator's edges are medians over 6 cells of the glass alone, which PET-MAD quenched and r²SCAN relaxed. They are from PBE0 with 1/ε∞ of exact exchange, in one snapshot of PET-MAD's zero-point and 300 K vibrations. The channel's edges are HSE06's at r²SCAN's lattice, with the valence edge raised as spin–orbit coupling raises r²SCAN's. The code is our DFT code, but for the channel's lattice and spin–orbit shift and the glass's ε∞, which are VASP's.", "check_against_measurements": {"summary": "This method failed its check, against internal photoemission from one group on 12 channels and photoemission from seven groups on silicon. Between channels, a change in the insulator's conduction edge over the channel's valence edge was 0.68 eV off (root mean square), where 0.5 was allowed and predicting no change gives 0.70. A change of insulator was 0.69 eV off for electrons, against 0.64, and 0.87 for holes, against 0.92. Without silica, both were about twice as far off as predicting no change. Against internal photoemission, the conduction edges of insulators other than silica lay 0.5 eV too low on silicon, on average, and 0.5 eV too high on germanium. Barriers for holes were 0.7 eV too high on average, and Al₂O₃'s and HfO₂'s on silicon 0.9 to 2.3 eV too high. Nine of the alloy channels weren't compared, SiGe among them. The channel's gap, which the barrier for electrons subtracts, is unchecked, as are the density, the permittivity and the bonds.", "properties": {}}, "caveats": ["The potential feels no long-range field, and it sets where the ions near the interface end up, and so the interface's dipole. Melting eight pairs again in r²SCAN moved their mean barriers by up to 0.7 eV, and the standard errors leave that out.", "A stack has a gap if r²SCAN gives it over 0.3 eV at its one k-point. The others are averaged in, and the mean is unsound if they are the majority.", "By our own rule, a cell is partly crystallised if its cations' strongest Bragg peak is over half a perfect crystal's. Glassy ones have 0.15 to 0.4 of it, and some lie between.", "The hybrid's gaps of these glasses can miss those of real films by about 2 eV either way. Silica's is 9.9 eV against a measured 8.9 (Afanas'ev and Stesmans, 2000)."], "this_stack": {"electron_barrier_ev": 2.162, "hole_barrier_ev": 3.115, "r2scan_gap_at_one_k_point_ev": 1.189}, "mean_of_all_stacks": {"electron_barrier_ev": 2.143, "hole_barrier_ev": 3.132, "percent_with_a_gap": 100.0}, "partly_crystallised": false, "strongest_bragg_peak_of_the_cations": 0.215, "mean_atom_of_the_channel_faces": {"bonds_to_insulator_anions": 2.562, "bonds_to_insulator_cations": 0.062, "bonds_along_the_face": 0.0, "share_with_under_four_bonds": 0.0}, "largest_force_left_ev_angstrom": 0.154, "quench_ps": 14.1, "structure_from_learned_potential": {"lattice_angstrom": [[12.219, 0.0, 0.0], [0.0, 12.219, 0.0], [0.0, 0.0, 36.692]], "sites_fractional": [["In", 0.969, 0.942, 0.4265], ["In", 0.2793, 0.3212, 0.4247], ["In", 0.994, 0.5255, 0.4062], ["In", 0.2647, 0.7401, 0.4146], ["In", 0.4725, 0.9794, 0.412], ["In", 0.7846, 0.2535, 0.4193], ["In", 0.5119, 0.5346, 0.4185], ["In", 0.7137, 0.7526, 0.4114], ["As", 0.1273, 0.3827, 0.3761], ["As", 0.3683, 0.1472, 0.3835], ["As", 0.1274, 0.8763, 0.3783], ["As", 0.3818, 0.6233, 0.3696], ["As", 0.6316, 0.3779, 0.3825], ["As", 0.8937, 0.115, 0.3781], ["As", 0.6134, 0.8871, 0.367], ["As", 0.8592, 0.6459, 0.3705], ["In", 0.0032, 0.2469, 0.3344], ["In", 0.2471, 0.0077, 0.3364], ["In", 0.0066, 0.7599, 0.3328], ["In", 0.2503, 0.4995, 0.3316], ["In", 0.5052, 0.2566, 0.337], ["In", 0.7589, 0.0102, 0.3331], ["In", 0.4998, 0.7503, 0.3293], ["In", 0.7455, 0.4962, 0.3343], ["As", 0.125, 0.125, 0.2914], ["As", 0.375, 0.375, 0.2914], ["As", 0.125, 0.625, 0.2914], ["As", 0.375, 0.875, 0.2914], ["As", 0.625, 0.125, 0.2914], ["As", 0.875, 0.375, 0.2914], ["As", 0.625, 0.625, 0.2914], ["As", 0.875, 0.875, 0.2914], ["In", 0.0, 0.0, 0.2498], ["In", 0.25, 0.25, 0.2498], ["In", 0.0, 0.5, 0.2498], ["In", 0.25, 0.75, 0.2498], ["In", 0.5, 0.0, 0.2498], ["In", 0.75, 0.25, 0.2498], ["In", 0.5, 0.5, 0.2498], ["In", 0.75, 0.75, 0.2498], ["As", 0.125, 0.375, 0.2081], ["As", 0.375, 0.125, 0.2081], ["As", 0.125, 0.875, 0.2081], ["As", 0.375, 0.625, 0.2081], ["As", 0.625, 0.375, 0.2081], ["As", 0.875, 0.125, 0.2081], ["As", 0.625, 0.875, 0.2081], ["As", 0.875, 0.625, 0.2081], ["In", 0.0, 0.25, 0.1665], ["In", 0.25, 0.0, 0.1665], ["In", 0.0, 0.75, 0.1665], ["In", 0.25, 0.5, 0.1665], ["In", 0.5, 0.25, 0.1665], ["In", 0.75, 0.0, 0.1665], ["In", 0.5, 0.75, 0.1665], ["In", 0.75, 0.5, 0.1665], ["As", 0.125, 0.125, 0.1249], ["As", 0.375, 0.375, 0.1249], ["As", 0.125, 0.625, 0.1249], ["As", 0.375, 0.875, 0.1249], ["As", 0.625, 0.125, 0.1249], ["As", 0.875, 0.375, 0.1249], ["As", 0.625, 0.625, 0.1249], ["As", 0.875, 0.875, 0.1249], ["In", 0.0022, 0.0003, 0.0838], ["In", 0.2415, 0.2575, 0.0849], ["In", 0.9933, 0.504, 0.0845], ["In", 0.2387, 0.7622, 0.0835], ["In", 0.4947, 0.0069, 0.083], ["In", 0.748, 0.2523, 0.0814], ["In", 0.4991, 0.5018, 0.084], ["In", 0.7439, 0.7559, 0.0844], ["As", 0.1102, 0.374, 0.0446], ["As", 0.3692, 0.1384, 0.0447], ["As", 0.1247, 0.8889, 0.0369], ["As", 0.3627, 0.6271, 0.047], ["As", 0.6262, 0.3889, 0.0391], ["As", 0.8762, 0.1184, 0.0418], ["As", 0.6197, 0.8776, 0.0405], ["As", 0.8778, 0.6396, 0.0446], ["In", 0.0062, 0.2374, 0.9986], ["In", 0.2438, 0.0341, 0.9966], ["In", 0.0061, 0.7471, 0.9983], ["In", 0.236, 0.5062, 0.0065], ["In", 0.4729, 0.2845, 0.0032], ["In", 0.7847, 0.956, 0.0023], ["In", 0.4885, 0.7433, 0.0063], ["In", 0.7583, 0.5206, 0.0015], ["O", 0.1476, 0.4299, 0.9582], ["Nb", 0.324, 0.1936, 0.5905], ["O", 0.9371, 0.0431, 0.5489], ["O", 0.2179, 0.368, 0.4771], ["O", 0.4129, 0.0003, 0.9726], ["O", 0.5167, 0.0379, 0.5393], ["Y", 0.6082, 0.0599, 0.8654], ["Nb", 0.1005, 0.5739, 0.9328], ["O", 0.8507, 0.8168, 0.9774], ["O", 0.8652, 0.6895, 0.6938], ["O", 0.7759, 0.9231, 0.5805], ["O", 0.0094, 0.5359, 0.7356], ["O", 0.2683, 0.579, 0.9296], ["O", 0.5125, 0.4541, 0.7174], ["O", 0.6752, 0.6404, 0.7489], ["Nb", 0.4925, 0.3021, 0.7104], ["Nb", 0.5816, 0.5281, 0.7581], ["O", 0.0928, 0.3604, 0.5736], ["Y", 0.0298, 0.1463, 0.7521], ["O", 0.4386, 0.3603, 0.8028], ["O", 0.7626, 0.469, 0.5028], ["O", 0.6846, 0.1328, 0.8111], ["O", 0.54, 0.2241, 0.7511], ["O", 0.2443, 0.2275, 0.549], ["Nb", 0.0673, 0.4646, 0.6101], ["Nb", 0.3502, 0.8896, 0.9282], ["O", 0.9239, 0.82, 0.7567], ["O", 0.9787, 0.6852, 0.9402], ["Nb", 0.3102, 0.5224, 0.4882], ["O", 0.3478, 0.2721, 0.7002], ["O", 0.8784, 0.887, 0.9063], ["O", 0.3462, 0.3897, 0.9838], ["O", 0.0166, 0.8687, 0.5959], ["O", 0.6421, 0.7562, 0.6234], ["Nb", 0.4328, 0.929, 0.5717], ["O", 0.0582, 0.1982, 0.5073], ["O", 0.7348, 0.2992, 0.9443], ["Nb", 0.2409, 0.3011, 0.9497], ["O", 0.5681, 0.2594, 0.6709], ["O", 0.8674, 0.2575, 0.5491], ["O", 0.4098, 0.8281, 0.6116], ["Nb", 0.0566, 0.6816, 0.4746], ["Nb", 0.3673, 0.49, 0.8153], ["O", 0.7196, 0.9193, 0.769], ["O", 0.9674, 0.2538, 0.9418], ["O", 0.8039, 0.8799, 0.4387], ["O", 0.4123, 0.5415, 0.525], ["O", 0.117, 0.3758, 0.6522], ["Y", 0.4811, 0.7834, 0.4771], ["O", 0.2379, 0.4564, 0.7903], ["O", 0.6976, 0.1099, 0.4395], ["O", 0.3753, 0.8584, 0.4362], ["Nb", 0.5966, 0.6228, 0.9302], ["O", 0.2073, 0.7387, 0.5694], ["O", 0.2355, 0.2952, 0.9031], ["Nb", 0.7267, 0.1387, 0.9376], ["O", 0.0487, 0.8249, 0.4593], ["O", 0.8711, 0.4114, 0.4275], ["O", 0.8087, 0.7133, 0.8787], ["Nb", 0.8801, 0.4286, 0.4809], ["O", 0.4513, 0.5818, 0.5993], ["O", 0.1266, 0.6273, 0.9831], ["Nb", 0.9105, 0.9801, 0.5952], ["O", 0.0117, 0.4141, 0.5099], ["O", 0.6817, 0.8975, 0.5131], ["Nb", 0.069, 0.8398, 0.7537], ["Nb", 0.0021, 0.6383, 0.6969], ["O", 0.9052, 0.0387, 0.4708], ["O", 0.307, 0.7915, 0.8906], ["O", 0.8068, 0.3855, 0.8876], ["O", 0.4342, 0.0025, 0.9017], ["O", 0.8671, 0.1034, 0.7615], ["O", 0.1036, 0.1845, 0.7003], ["O", 0.3601, 0.6505, 0.4619], ["O", 0.5787, 0.9323, 0.4551], ["O", 0.1024, 0.9862, 0.7537], ["Nb", 0.1037, 0.4398, 0.7638], ["O", 0.3844, 0.3523, 0.5862], ["Nb", 0.3208, 0.6333, 0.886], ["O", 0.5624, 0.2147, 0.9061], ["O", 0.39, 0.4405, 0.4472], ["O", 0.7212, 0.298, 0.6234], ["O", 0.0979, 0.759, 0.71], ["O", 0.1649, 0.1824, 0.9773], ["Nb", 0.1044, 0.6713, 0.8312], ["O", 0.2716, 0.6369, 0.8339], ["O", 0.593, 0.6722, 0.4421], ["O", 0.2519, 0.212, 0.6343], ["Nb", 0.662, 0.0072, 0.5486], ["O", 0.6496, 0.0545, 0.6512], ["O", 0.4844, 0.1523, 0.8293], ["O", 0.9413, 0.5817, 0.4645], ["O", 0.3788, 0.4911, 0.8655], ["O", 0.8451, 0.927, 0.6436], ["O", 0.7202, 0.9253, 0.8468], ["O", 0.2248, 0.5113, 0.6057], ["O", 0.2224, 0.9392, 0.948], ["O", 0.1353, 0.637, 0.8843], ["Nb", 0.3454, 0.4915, 0.5753], ["O", 0.666, 0.7617, 0.9312], ["O", 0.4788, 0.1746, 0.6049], ["O", 0.9272, 0.3839, 0.6155], ["Nb", 0.6181, 0.1774, 0.6244], ["Nb", 0.0664, 0.7361, 0.5703], ["Nb", 0.8532, 0.2604, 0.5985], ["Nb", 0.8885, 0.3766, 0.9337], ["O", 0.987, 0.7631, 0.843], ["O", 0.6501, 0.4168, 0.7783], ["Nb", 0.8265, 0.7353, 0.9293], ["O", 0.6705, 0.8629, 0.6859], ["O", 0.414, 0.7897, 0.9589], ["O", 0.4241, 0.8378, 0.5328], ["O", 0.9106, 0.9684, 0.8233], ["O", 0.6029, 0.4721, 0.911], ["Y", 0.7571, 0.7871, 0.7299], ["O", 0.7548, 0.1538, 0.8883], ["Nb", 0.4858, 0.1004, 0.9428], ["O", 0.2398, 0.4548, 0.5356], ["O", 0.0205, 0.5941, 0.5858], ["O", 0.9195, 0.1301, 0.6162], ["O", 0.042, 0.3117, 0.7768], ["Nb", 0.56, 0.2502, 0.8043], ["O", 0.1775, 0.3907, 0.7223], ["O", 0.8823, 0.4173, 0.983], ["O", 0.475, 0.6535, 0.9004], ["Nb", 0.6601, 0.3403, 0.8934], ["O", 0.47, 0.6809, 0.6732], ["O", 0.8568, 0.2636, 0.4758], ["O", 0.0398, 0.5725, 0.6551], ["O", 0.055, 0.5527, 0.8073], ["O", 0.3229, 0.0374, 0.5814], ["O", 0.0101, 0.7349, 0.5236], ["Nb", 0.7224, 0.9891, 0.4675], ["O", 0.1234, 0.6376, 0.4271], ["O", 0.7058, 0.135, 0.583], ["Nb", 0.695, 0.9015, 0.6391], ["O", 0.6277, 0.0192, 0.9263], ["Nb", 0.7877, 0.0231, 0.7951], ["O", 0.8336, 0.0638, 0.9617], ["Nb", 0.9126, 0.1467, 0.5079], ["Nb", 0.137, 0.3305, 0.5232], ["O", 0.7671, 0.5889, 0.9461], ["O", 0.5947, 0.155, 0.9768], ["Nb", 0.8579, 0.8577, 0.8585], ["O", 0.1807, 0.6144, 0.4958], ["Nb", 0.1953, 0.2845, 0.681], ["O", 0.4706, 0.5813, 0.7912], ["O", 0.5795, 0.9448, 0.5943], ["O", 0.1454, 0.7689, 0.7914], ["O", 0.559, 0.6062, 0.9779], ["Nb", 0.4951, 0.7064, 0.6279], ["O", 0.3833, 0.2125, 0.9535], ["O", 0.624, 0.3303, 0.8442], ["O", 0.992, 0.4806, 0.9144], ["O", 0.744, 0.0922, 0.5116]]}, "structure_after_r2scan": {"lattice_angstrom": [[12.219, 0.0, 0.0], [0.0, 12.219, 0.0], [0.0, 0.0, 36.692]], "sites_fractional": [["In", 0.9728, 0.9293, 0.4272], ["In", 0.2825, 0.3013, 0.4246], ["In", 0.0005, 0.5125, 0.4031], ["In", 0.26, 0.745, 0.4069], ["In", 0.4683, 0.9608, 0.4101], ["In", 0.785, 0.2459, 0.4169], ["In", 0.5121, 0.5352, 0.4238], ["In", 0.7231, 0.747, 0.4069], ["As", 0.1341, 0.3698, 0.3755], ["As", 0.3715, 0.136, 0.3828], ["As", 0.1239, 0.8824, 0.376], ["As", 0.3864, 0.6149, 0.3707], ["As", 0.6294, 0.3767, 0.384], ["As", 0.8984, 0.1082, 0.3775], ["As", 0.6151, 0.8815, 0.365], ["As", 0.8665, 0.6367, 0.3688], ["In", 0.0005, 0.2448, 0.3342], ["In", 0.2511, 0.0104, 0.3351], ["In", 0.006, 0.758, 0.3319], ["In", 0.2502, 0.4979, 0.3323], ["In", 0.5063, 0.2558, 0.3374], ["In", 0.759, 0.011, 0.3332], ["In", 0.4965, 0.7454, 0.3294], ["In", 0.742, 0.4919, 0.3344], ["As", 0.125, 0.125, 0.2914], ["As", 0.375, 0.375, 0.2914], ["As", 0.125, 0.625, 0.2914], ["As", 0.375, 0.875, 0.2914], ["As", 0.625, 0.125, 0.2914], ["As", 0.875, 0.375, 0.2914], ["As", 0.625, 0.625, 0.2914], ["As", 0.875, 0.875, 0.2914], ["In", 0.0, 0.0, 0.2498], ["In", 0.25, 0.25, 0.2498], ["In", 0.0, 0.5, 0.2498], ["In", 0.25, 0.75, 0.2498], ["In", 0.5, 0.0, 0.2498], ["In", 0.75, 0.25, 0.2498], ["In", 0.5, 0.5, 0.2498], ["In", 0.75, 0.75, 0.2498], ["As", 0.125, 0.375, 0.2081], ["As", 0.375, 0.125, 0.2081], ["As", 0.125, 0.875, 0.2081], ["As", 0.375, 0.625, 0.2081], ["As", 0.625, 0.375, 0.2081], ["As", 0.875, 0.125, 0.2081], ["As", 0.625, 0.875, 0.2081], ["As", 0.875, 0.625, 0.2081], ["In", 0.0, 0.25, 0.1665], ["In", 0.25, 0.0, 0.1665], ["In", 0.0, 0.75, 0.1665], ["In", 0.25, 0.5, 0.1665], ["In", 0.5, 0.25, 0.1665], ["In", 0.75, 0.0, 0.1665], ["In", 0.5, 0.75, 0.1665], ["In", 0.75, 0.5, 0.1665], ["As", 0.125, 0.125, 0.1249], ["As", 0.375, 0.375, 0.1249], ["As", 0.125, 0.625, 0.1249], ["As", 0.375, 0.875, 0.1249], ["As", 0.625, 0.125, 0.1249], ["As", 0.875, 0.375, 0.1249], ["As", 0.625, 0.625, 0.1249], ["As", 0.875, 0.875, 0.1249], ["In", 0.0046, 0.9979, 0.083], ["In", 0.2474, 0.251, 0.0843], ["In", 1.0, 0.4978, 0.0843], ["In", 0.2428, 0.7575, 0.0828], ["In", 0.4979, 0.0026, 0.0821], ["In", 0.7515, 0.247, 0.0815], ["In", 0.5031, 0.4978, 0.0834], ["In", 0.7476, 0.7506, 0.0835], ["As", 0.1167, 0.3685, 0.0437], ["As", 0.3667, 0.1258, 0.0428], ["As", 0.1239, 0.8789, 0.0357], ["As", 0.3663, 0.6211, 0.0456], ["As", 0.6271, 0.378, 0.0384], ["As", 0.8786, 0.1154, 0.0403], ["As", 0.6217, 0.8686, 0.0388], ["As", 0.8785, 0.6264, 0.0437], ["In", 0.0051, 0.2401, 0.9969], ["In", 0.2392, 0.0201, 0.9934], ["In", 0.0097, 0.7293, 0.9979], ["In", 0.2466, 0.4949, 0.0042], ["In", 0.4751, 0.2687, 0.0022], ["In", 0.7914, 0.9441, 0.0029], ["In", 0.4941, 0.7311, 0.0034], ["In", 0.7684, 0.4973, 0.0006], ["O", 0.1472, 0.4124, 0.9577], ["Nb", 0.3223, 0.1588, 0.59], ["O", 0.9422, 0.0178, 0.5465], ["O", 0.2342, 0.3412, 0.4787], ["O", 0.407, 0.9811, 0.972], ["O", 0.5185, 0.0067, 0.5396], ["Y", 0.6076, 0.0278, 0.8667], ["Nb", 0.1015, 0.5521, 0.9326], ["O", 0.8513, 0.8023, 0.9764], ["O", 0.8626, 0.6411, 0.6927], ["O", 0.7844, 0.8892, 0.5749], ["O", 0.018, 0.4962, 0.7363], ["O", 0.2726, 0.5554, 0.929], ["O", 0.4947, 0.4032, 0.7153], ["O", 0.6634, 0.5887, 0.7442], ["Nb", 0.4824, 0.2501, 0.7098], ["Nb", 0.5675, 0.4804, 0.7548], ["O", 0.0895, 0.3316, 0.5726], ["Y", 0.0139, 0.1081, 0.7503], ["O", 0.4339, 0.3204, 0.8046], ["O", 0.774, 0.4618, 0.4988], ["O", 0.6776, 0.0925, 0.8095], ["O", 0.5243, 0.1769, 0.7521], ["O", 0.2474, 0.201, 0.5483], ["Nb", 0.0689, 0.4309, 0.612], ["Nb", 0.3468, 0.8685, 0.9257], ["O", 0.9173, 0.7602, 0.7565], ["O", 0.9747, 0.6595, 0.9414], ["Nb", 0.3286, 0.4923, 0.4898], ["O", 0.3398, 0.2173, 0.6978], ["O", 0.8883, 0.8569, 0.9045], ["O", 0.3506, 0.3741, 0.9812], ["O", 0.0273, 0.8362, 0.5901], ["O", 0.644, 0.7181, 0.6213], ["Nb", 0.4359, 0.898, 0.5723], ["O", 0.0604, 0.1781, 0.5057], ["O", 0.7331, 0.2812, 0.9428], ["Nb", 0.2433, 0.2839, 0.9484], ["O", 0.5662, 0.2078, 0.6721], ["O", 0.8677, 0.2291, 0.5495], ["O", 0.4164, 0.7996, 0.6132], ["Nb", 0.0773, 0.6624, 0.4706], ["Nb", 0.3633, 0.4497, 0.8167], ["O", 0.7125, 0.8707, 0.7678], ["O", 0.966, 0.235, 0.9378], ["O", 0.8063, 0.8738, 0.4355], ["O", 0.4254, 0.4841, 0.5302], ["O", 0.1119, 0.3374, 0.6545], ["Y", 0.5023, 0.773, 0.4783], ["O", 0.2318, 0.4082, 0.7932], ["O", 0.7014, 0.1016, 0.4374], ["O", 0.3805, 0.8335, 0.4363], ["Nb", 0.6002, 0.5964, 0.9299], ["O", 0.2186, 0.6847, 0.5725], ["O", 0.2354, 0.2819, 0.9018], ["Nb", 0.7251, 0.12, 0.9376], ["O", 0.0536, 0.8062, 0.4583], ["O", 0.8771, 0.3976, 0.4249], ["O", 0.799, 0.6881, 0.8793], ["Nb", 0.8897, 0.4133, 0.4779], ["O", 0.4461, 0.5467, 0.604], ["O", 0.1334, 0.6145, 0.9812], ["Nb", 0.9185, 0.9458, 0.5908], ["O", 0.0214, 0.3933, 0.5067], ["O", 0.6729, 0.8701, 0.5083], ["Nb", 0.0592, 0.7991, 0.7548], ["Nb", 0.0023, 0.6001, 0.6982], ["O", 0.9075, 0.0258, 0.4696], ["O", 0.3101, 0.7663, 0.8882], ["O", 0.8071, 0.3586, 0.8851], ["O", 0.4361, 0.9797, 0.901], ["O", 0.8526, 0.0591, 0.7587], ["O", 0.0896, 0.1367, 0.6975], ["O", 0.4229, 0.6067, 0.4707], ["O", 0.576, 0.9309, 0.4531], ["O", 0.0816, 0.9471, 0.7535], ["Nb", 0.1005, 0.3929, 0.7656], ["O", 0.3862, 0.3163, 0.5883], ["Nb", 0.3264, 0.6075, 0.8855], ["O", 0.5607, 0.1926, 0.9055], ["O", 0.3919, 0.4194, 0.4446], ["O", 0.7206, 0.2585, 0.6249], ["O", 0.0933, 0.7246, 0.7104], ["O", 0.1608, 0.1698, 0.9754], ["Nb", 0.1025, 0.6335, 0.8313], ["O", 0.2698, 0.5983, 0.8339], ["O", 0.6094, 0.6723, 0.4395], ["O", 0.2427, 0.1725, 0.6322], ["Nb", 0.6652, 0.9735, 0.5467], ["O", 0.657, 0.0124, 0.6488], ["O", 0.4813, 0.1179, 0.8319], ["O", 0.9632, 0.5612, 0.4606], ["O", 0.3865, 0.4629, 0.8662], ["O", 0.854, 0.8842, 0.6386], ["O", 0.721, 0.8958, 0.8466], ["O", 0.2214, 0.4687, 0.6071], ["O", 0.2195, 0.9208, 0.9448], ["O", 0.1356, 0.6134, 0.8846], ["Nb", 0.3495, 0.4558, 0.5772], ["O", 0.6679, 0.7383, 0.9337], ["O", 0.4779, 0.1332, 0.6048], ["O", 0.9281, 0.3447, 0.6166], ["Nb", 0.6183, 0.1373, 0.624], ["Nb", 0.0779, 0.6952, 0.5703], ["Nb", 0.8522, 0.2245, 0.5994], ["Nb", 0.887, 0.3565, 0.9307], ["O", 0.9811, 0.723, 0.8418], ["O", 0.638, 0.3686, 0.7742], ["Nb", 0.8269, 0.7174, 0.9308], ["O", 0.6823, 0.8229, 0.6834], ["O", 0.4144, 0.7719, 0.9563], ["O", 0.427, 0.8065, 0.534], ["O", 0.9061, 0.9214, 0.8178], ["O", 0.6046, 0.4472, 0.9087], ["Y", 0.7503, 0.736, 0.729], ["O", 0.7505, 0.1311, 0.8879], ["Nb", 0.4839, 0.0789, 0.9428], ["O", 0.2358, 0.4397, 0.5364], ["O", 0.0195, 0.5601, 0.5873], ["O", 0.9201, 0.0932, 0.6145], ["O", 0.0271, 0.2703, 0.7779], ["Nb", 0.5564, 0.21, 0.8043], ["O", 0.1729, 0.3333, 0.7252], ["O", 0.8892, 0.3895, 0.9823], ["O", 0.4795, 0.63, 0.8992], ["Nb", 0.6587, 0.3139, 0.8912], ["O", 0.4796, 0.6556, 0.6756], ["O", 0.8593, 0.2492, 0.4752], ["O", 0.0463, 0.539, 0.6563], ["O", 0.0545, 0.5131, 0.8086], ["O", 0.3213, 0.0036, 0.5795], ["O", 0.0388, 0.6924, 0.5217], ["Nb", 0.7217, 0.9802, 0.4647], ["O", 0.1335, 0.6305, 0.4211], ["O", 0.7055, 0.1014, 0.5817], ["Nb", 0.704, 0.8614, 0.6366], ["O", 0.6268, 0.998, 0.9276], ["Nb", 0.7778, 0.9778, 0.7934], ["O", 0.834, 0.0456, 0.9603], ["Nb", 0.916, 0.1322, 0.5073], ["Nb", 0.1427, 0.3109, 0.5238], ["O", 0.7678, 0.562, 0.9453], ["O", 0.5915, 0.1389, 0.9762], ["Nb", 0.8578, 0.8206, 0.8576], ["O", 0.2137, 0.5983, 0.4872], ["Nb", 0.1858, 0.2368, 0.6808], ["O", 0.4609, 0.537, 0.7887], ["O", 0.5885, 0.9059, 0.5918], ["O", 0.1422, 0.731, 0.7914], ["O", 0.5538, 0.5847, 0.9763], ["Nb", 0.4969, 0.6746, 0.6294], ["O", 0.3807, 0.1917, 0.9515], ["O", 0.6267, 0.2962, 0.8418], ["O", 0.9907, 0.4624, 0.9132], ["O", 0.7442, 0.0659, 0.5103]]}, "definitions": "The barrier for holes is the channel's valence edge less the insulator's, and that for electrons is the insulator's conduction edge less the channel's. By our own rule, the glass's valence edge passes over one filled level for every 20 anions, which in oxides usually puts it 0.2 to 0.7 eV under the highest, and with nitrogen can put it further. Its conduction edge passes over up to as many empty levels that are spread over fewer than ten atoms.", "run_times": ["r²SCAN and HSE06 on the channel's crystal in our DFT code (8 atoms): 52 s on 16 vCPUs (AMD EPYC).", "melt, quench and vibrations of the glass with PET-MAD, 6 runs (102 atoms): 856 to 2,174 s each on 4 vCPUs (AMD EPYC, Intel Xeon).", "r²SCAN relaxation of the glass in our DFT code, 6 runs (102 atoms): 284 to 1,594 s each on 16 vCPUs (Intel Xeon).", "levels of the glass in our DFT code, once with HSE06 and twice with dielectric-dependent PBE0, 6 runs (102 atoms): 407 to 1,125 s each on 16 vCPUs (AMD EPYC, Intel Xeon).", "melt and quench of the insulator on the channel with PET-MAD, 10 runs (243 atoms): 661 to 1,520 s each on 16 vCPUs (AMD EPYC, Intel Xeon).", "r²SCAN relaxation of the stack in our DFT code, 10 runs (243 atoms): 390 to 899 s each on 16 vCPUs (AMD EPYC, Intel Xeon)."]}